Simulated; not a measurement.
{"formula": "K(NH3)2NH2", "space_group": "C222_1", "property": "large polarons", "method": {"name": "r²SCAN+rVV10, by Fröhlich's model and Feynman's solution of it, from the band masses, the Born charges and the vibrations at Γ, with the response to a field in r²SCAN", "program": "dft", "known_error": "In our tests on six simple semiconductors and halides, the electrons' coupling lay within 20% of the value that follows from measurements in five (listed by Devreese, arXiv:cond-mat/0004497) and was half of it in CuCl (whose measured phonon we took from memory), and holes, edges of d or f bands and compounds of Pb, Bi or Po weren't tested."}, "notes": ["Masses are in electron masses, at the polar phonons' energy from each band edge, and α is the Fröhlich coupling. The model leaves out short-range forces, which can trap a carrier whatever its α.", "Here k is in the reciprocal vectors of the cell that is given.", "The remaining notes are on the crystal's structure and ground state.", "The gap in r²SCAN+rVV10 is typically 20 to 30% too narrow, by our tests."], "values": {"electron_frohlich_coupling": 2.98, "electron_polaron_binding_meV": 125, "electron_polaron_mass_m_e": 0.88, "hole_frohlich_coupling": 9.13, "hole_polaron_binding_meV": null, "hole_polaron_mass_m_e": null, "mean_longitudinal_polar_phonon_meV": 40}, "structure": {"cell": {"a": 6.699, "b": 9.759, "c": 6.514}, "sites": [["K", "4b", 0, 0.0619, 0.25], ["N", "4a", 0.6783, 0, 0], ["N", "8c", 0.2307, 0.1799, 0.912], ["H", "8c", 0.0818, 0.4968, 0.8783], ["H", "8c", 0.1314, 0.3426, 0.4695], ["H", "8c", 0.2072, 0.2829, 0.9378], ["H", "8c", 0.2438, 0.1649, 0.7574]], "relaxed_in": "r²SCAN+rVV10", "starting_structure": "a calculated one from the Materials Project"}, "ground_state": {"method": "r²SCAN+rVV10", "program": "dft", "energy_above_hull_meV_per_atom": 0, "magnetic_order": "none"}, "notes_on_the_results": {"notes": ["ε∞ is 2.49 and ε₀ is 5.99, and 1/ε∞ − 1/ε₀, as a mean over directions, is 0.224. The longitudinal polar modes that screen most lie between 19 and 82 meV. One mean stands for them only roughly.", "Electrons, at Γ: the conductivity mass is 0.47, and α uses ⟨√m⟩² = 0.47. Summed over the polar modes, α is 2.98, and with a mean phonon of 40 meV the length √(ħ/2mω) is 14.2 Å. The polaron is bound by 125 meV, and its mass is 0.88.", "Holes, at a point near k = (0.5, 0, 0): the conductivity mass is 3.9, and α uses ⟨√m⟩² = 4.6. Summed over the polar modes, α is 9.13, and with a mean phonon of 40 meV the length √(ħ/2mω) is 4.5 Å. The polaron is bound by 468 meV, and its mass is 1000. With the band's anisotropy, the coupling is taken to add to the polaron's mass as α = 11.85 would in a round band. By direction and band, the masses run from about 1.8 to 11 or more, so one mass stands for them only roughly. The polaron's binding and mass count as no value, since so strongly coupled a carrier may well trap itself and hop, which a large polaron's model doesn't describe. At 0.48 Å⁻¹ from this edge the band is still within 0.03 eV of it, where even the heaviest fitted mass would put it 0.08 eV away. So the band is flatter along that way than the model takes it to be, or has another valley there, and these carriers' values are rough."]}, "run_times": {"this_property": ["r²SCAN+rVV10 finite-difference Γ-point phonons with their ground state (24 atoms, 48 k-points): 95 s on 16 vCPUs (AMD EPYC).", "r²SCAN DFPT permittivity and Born charges with their ground state (24 atoms, 48 k-points, further k-points of its own for the field's response): 12 s on 16 vCPUs (AMD EPYC).", "r²SCAN+rVV10 single point with band energies, 2 runs (24 atoms, 48 k-points): 7 s (bands at 56 k-points) and 9 s (bands at 98 k-points) on 16 vCPUs (AMD EPYC).", "r²SCAN+rVV10 single point with band energies (24 atoms, 48 k-points, bands at 12 k-points): 9 s on 4 vCPUs (AMD EPYC).", "Together these used 33 vCPU-minutes."]}}